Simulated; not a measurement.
{"formula": "SnP", "space_group": "I4mm", "property": "pair of antisites", "of": {"defect": "P and Sn on each other's sites", "charge": 0}, "method": {"name": "r²SCAN supercell, relaxed in a fixed cell", "program": "dft", "known_error": "It wasn't checked against measurement; in our tests larger cells changed it by up to 0.52 eV, and may change it by more where the two atoms aren't neighbours or leave their sites."}, "notes": ["Two nearby atoms of unlike elements, from among P and Sn, were exchanged in a supercell of 54 atoms that repeats every 11.5 Å, and all atoms were relaxed in the fixed cell.", "The values leave out spin–orbit coupling.", "The remaining notes are on the crystal's structure and ground state.", "The measured crystal that matches it was made under high pressure, and may be only metastable at normal pressure.", "A real form can lie above another if it is made at high pressure or temperature. DFT can also misrank two forms, as r²SCAN puts rutile above anatase, and hcp Co above bcc."], "caution": "The crystal's structure or ground state is in some doubt; see the notes after the results.", "structure": {"cell": {"a": 3.835, "c": 6.093}, "sites": [["Sn", "2a", 0, 0, 0], ["P", "2a", 0, 0, 0.4282]], "relaxed_in": "r²SCAN", "starting_structure": "a measured one from the Crystallography Open Database"}, "values": {"energy_to_exchange_two_nearby_atoms_eV": 1.12}, "ground_state": {"method": "r²SCAN", "program": "dft", "energy_above_hull_meV_per_atom": 41, "magnetic_order": "none"}, "notes_on_the_results": {"notes": ["The cheapest pair is P–Sn (2.61 Å), whose exchange takes 1.12 eV.", "The mean distance to the atoms that were nearest to each site goes from 2.72 to 2.84 Å with Sn on P's site (1 P and 4 Sn, which end at 2.55 to 2.92 Å) and from 2.72 to 2.58 Å with P on Sn's site (1 Sn and 4 P).", "The final run's finer k-points raised the swap's energy by 0.09 eV, which is included. A learned potential (PET-OMat) gave DFT its first guesses, and found no other low minimum by pushing the atoms around this pair, leaving aside any in which it goes back. Also relaxed: P–Sn (2.75 Å), 0.25 eV higher. That comparison is only on the relaxation's coarser k-points. The relaxation kept any symmetry that the pair has, which may be all that stops its atoms from going back.", "The remaining notes are on the crystal's structure and ground state.", "The crystal lies 41 meV per atom above another structure of this formula, one from our own calculations in space group P-3."]}, "run_times": {"this_property": ["The learned potential PET-OMat, relaxations of a supercell with an antisite pair (54 atoms, 2 defect positions): 27 s on 16 vCPUs (AMD EPYC).", "r²SCAN relaxation in a fixed cell, 3 runs (54 atoms, 16 k-points): from 29 s (4 steps) to 48 s (7 steps) on 16 vCPUs (Intel Xeon), summing to 2.0 min.", "r²SCAN single point, 2 runs (2 atoms): 8 s (432 k-points) and 18 s (15×15×15 k-mesh) on 4 vCPUs (Intel Xeon).", "r²SCAN single point (54 atoms, 5×5×5 k-mesh): 91 s on 16 vCPUs (Intel Xeon).", "Together these used 65 vCPU-minutes.", "Its runs, timed or not, include those on the perfect crystal."]}}